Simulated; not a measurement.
{"formula": "Bi", "space_group": "R-3m", "property": "Seebeck coefficient against doping and temperature", "of": {"carriers": "holes"}, "method": {"name": "Boltzmann equation at a constant relaxation time, on HSE06's bands with spin–orbit coupling, as our own script fitted them to its levels and r²SCAN's", "program": "The DFT code and BoltzTraP2 26.3.1", "known_error": "In our tests on five undoped semimetals at 300 K, it had the wrong sign in two, and missed the measured coefficients by 8 to 79 μV/K, while it gave another, Fe₂VAl, a false gap of about 1 eV. In later tests with the DFT code on ScAs and WSi₂, whose bands overlap by over 1 eV, it had the right signs, and missed their small coefficients by up to 7 μV/K. In our tests on 16 doped crystals with gaps under 1 eV in r²SCAN, it missed 66 measured coefficients by 20 μV/K in the median, and nine in ten by under 70."}, "notes": ["BoltzTraP2 interpolated the bands from 723 k-points that symmetry leaves distinct, and misses further points near the edges by about 3 meV.", "Each mass is that of one parabolic band with as many holes and the same conductivity or Seebeck coefficient. Those are of the holes alone, and count the undoped crystal's own among them.", "The values without an axis are for grains of all orientations side by side.", "While one sign of carrier conducts, the coefficient depends on how the relaxation time changes with energy, and not on its length. The second set of values has scattering in proportion to the density of states, which in doped crystals missed measurements by more, nearly always falling short, and sometimes had the wrong sign. Among undoped semimetals it had the measured sign in CoSi, NbP, NbAs, TaAs and ScAs, but on r²SCAN's bands not in Fe₂VAl.", "Doping only moves the Fermi level in the static crystal's bands, which is crude at 10²¹ per cm³. Phonon drag and polarons are left out, and whether the crystal can be so doped or so heated isn't calculated."], "caution": "Some of these results are doubtful; see the notes after them.", "structure": {"cell": {"a": 4.52, "c": 12.042}, "sites": [["Bi", "6c", 0, 0, 0.2336]], "relaxed_in": "r²SCAN+rVV10", "starting_structure": "a measured one from the Crystallography Open Database"}, "values": {"net_doping_per_cm3": [1e+18, 1e+19, 1e+20, 1e+21], "seebeck_coefficient_microvolt_per_K": {"300 K": [-74, -35, 151, 73], "600 K": [-46, -20, 177, 120], "900 K": [-22, -9, 115, 148]}, "seebeck_coefficient_with_scattering_by_density_of_states_microvolt_per_K": {"300 K": [-70, -77, -31, 57], "600 K": [-62, -69, -82, 65], "900 K": [-48, -51, -69, 41]}, "seebeck_coefficient_by_axis_microvolt_per_K": {"a": {"300 K": [-61, -16, 148, 73], "600 K": [-33, -4, 184, 120], "900 K": [-8, 6, 130, 147]}, "c": {"300 K": [-110, -110, 168, 73], "600 K": [-83, -67, 144, 123], "900 K": [-67, -57, 57, 152]}}, "conductivity_over_relaxation_time_1e18_per_ohm_m_s": {"300 K": [5.3, 4.0, 12, 95], "600 K": [10, 9.7, 13, 97], "900 K": [19, 18, 20, 96]}, "conductivity_over_relaxation_time_by_axis_1e18_per_ohm_m_s": {"a": {"300 K": [5.8, 4.8, 15, 120], "600 K": [12, 11, 16, 120], "900 K": [21, 21, 23, 120]}, "c": {"300 K": [4.1, 2.5, 5.9, 48], "600 K": [7.8, 7.1, 7.1, 49], "900 K": [14, 13, 12, 50]}}, "undoped_seebeck_coefficient_microvolt_per_K": {"300 K": -76, "600 K": -48, "900 K": -24}, "undoped_seebeck_coefficient_with_scattering_by_density_of_states_microvolt_per_K": {"300 K": -68, "600 K": -61, "900 K": -47}, "undoped_seebeck_coefficient_by_axis_microvolt_per_K": {"a": {"300 K": -64, "600 K": -36, "900 K": -9}, "c": {"300 K": -108, "600 K": -84, "900 K": -68}}, "undoped_conductivity_over_relaxation_time_1e18_per_ohm_m_s": {"300 K": 5.5, "600 K": 10, "900 K": 19}, "undoped_conductivity_over_relaxation_time_by_axis_1e18_per_ohm_m_s": {"a": {"300 K": 6.0, "600 K": 12, "900 K": 21}, "c": {"300 K": 4.4, "600 K": 7.9, "900 K": 14}}, "undoped_carriers_of_each_sign_per_cm3": {"300 K": 6.1e+18, "600 K": 1.9e+19, "900 K": 4.9e+19}, "fermi_level_below_the_valence_band_top_eV": {"300 K": [0.05, 0.08, 0.19, 0.32], "600 K": [0.03, 0.04, 0.13, 0.31], "900 K": [0.0, 0.01, 0.07, 0.29]}, "conductivity_mass_in_electron_masses": {"300 K": [0.18, 0.19, 0.24, 0.3], "600 K": [0.24, 0.24, 0.26, 0.29], "900 K": [0.27, 0.27, 0.28, 0.3]}, "seebeck_mass_in_electron_masses": {"300 K": [0.25, 0.33, 1.4, 2.5], "600 K": [1.1, 1.2, 1.7, 2.3], "900 K": [1.8, 1.8, 1.9, 2.1]}, "highest_power_factor_over_relaxation_time_1e10_W_per_m_K2_s": {"300 K": 53, "600 K": 140, "900 K": 210}, "doping_at_that_power_factor_per_cm3": {"300 K": 5e+20, "600 K": 9e+20, "900 K": 1e+21}, "seebeck_coefficient_at_that_power_factor_microvolt_per_K": {"300 K": 99, "600 K": 130, "900 K": 148}, "with_a_coefficient_of_at_least_100_microvolt_per_K": {"highest_power_factor_over_relaxation_time_1e10_W_per_m_K2_s": {"300 K": 53}, "doping_at_that_power_factor_per_cm3": {"300 K": 5e+20}, "seebeck_coefficient_at_that_power_factor_microvolt_per_K": {"300 K": 100}}, "overlap_of_these_bands_eV": 0.1}, "ground_state": {"method": "r²SCAN+rVV10", "program": "dft", "energy_above_hull_meV_per_atom": 0, "magnetic_order": "none"}, "notes_on_the_results": {"notes": ["The bands are r²SCAN's, corrected by a fit to HSE06's own levels at 65 k-points. Near the edges the fit misses a point that is left out of it by about 7 meV, on average.", "The bands have an overlap of 0.10 eV, against an overlap of 0.07 eV in r²SCAN with spin–orbit coupling. A narrow gap or an overlap can change much with the method, and these results with it.", "Within 0.3 eV of their top, the valence bands have maxima at the zone-boundary point k = (0, 0, 1.5) (one valley), at the zone-boundary point k = (0.5, 0, 0.5) (3 valleys, 0.14 eV lower) and at a point near k = (0.17, 0, 0.6) (6 valleys, 0.18 eV lower). Here k is in the reciprocal axes of the conventional cell. Valleys with a barrier of under 15 meV between them count as one.", "If the real crystal has a gap, even HSE06 may leave it too narrow or closed, since the structure was relaxed without one, which can move the bonds that set it.", "The undoped crystal's own electrons and holes change the coefficient by 10 μV/K or more up to 10¹⁹ per cm³ at 300 K, up to 10²⁰ at 600 K and up to 10²⁰ at 900 K, and the second set's often at heavier doping and lower temperature too. Those values, of which some even have their sign reversed, hang on the overlap, and on giving electrons and holes the same relaxation time.", "The undoped values hang on the overlap, and the coefficient above all on the assumption that electrons and holes have the same relaxation time.", "The highest power factor is sought among the dopings of 10¹⁷ to 10²¹ per cm³ that give the coefficient the carriers' own sign, and leave the Fermi level within 0.5 eV of the overlap. At 900 K it is still rising at one of those limits. At 300 K its coefficient is under 100 μV/K in size, so the carriers' own conduction of heat would leave a poor thermoelectric."]}, "run_times": {"this_property": ["r²SCAN single point, 3 runs (2 atoms): from 3 s (5×5×5 k-mesh) to 13 s (15×15×15 k-mesh) on 4 vCPUs, summing to 21 s.", "r²SCAN single point with band energies, 4 runs (2 atoms, 9×9×9 k-mesh): from 5 s (bands at 87 k-points) to 11 s (bands at 1,077 k-points) on 4 vCPUs (Intel Xeon), summing to 30 s.", "r²SCAN+SOC single point with band energies, 5 runs (2 atoms, 9×9×9 k-mesh): from 9 s (bands at 4 k-points) to 16 s (bands at 65 k-points) on 4 vCPUs, summing to 66 s.", "r²SCAN+SOC single point with band energies, 3 runs (2 atoms, 9×9×9 k-mesh): from 10 s (bands at 200 k-points) to 11 s (bands at 228 k-points) on 16 vCPUs (AMD EPYC), summing to 32 s.", "Gaussian-process model of a hybrid's correction to the bands, 3 runs: 1 to 2 s each on 4 vCPUs (AMD EPYC), summing to 5 s.", "HSE06+SOC single point with band energies, 2 runs (2 atoms, 100 k-points, light settings): 19 s (bands at 20 k-points) and 24 s (bands at 28 k-points) on 16 vCPUs (AMD EPYC).", "BoltzTraP2, band interpolation and Boltzmann transport (2 atoms, 4 bands, 723 irreducible k-points): 39 s on 4 vCPUs (AMD EPYC).", "BoltzTraP2, band interpolation and search for valleys (2 atoms, 4 bands, 723 irreducible k-points): 40 s on 4 vCPUs (AMD EPYC).", "Together these used 33 vCPU-minutes."]}}